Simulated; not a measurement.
{"formula": "Y2Ga", "space_group": "Pnma", "property": "Bader charges", "method": {"name": "r²SCAN, with Bader's analysis of the density", "program": "our DFT code", "known_error": "In our tests on over 100 crystals, our DFT code's and VASP's mean charges of an element differed by 0.01 e in the median, and by about 0.3 e at most, in perchlorates, where our DFT code's match a calculation with all the electrons."}, "notes": ["Sites are numbered by element in the order of the structure's list, and are given only where an element's atoms differ by 0.05 e or more.", "A Bader charge is not an oxidation state: in a salt it's usually smaller, and in an alloy it also counts how the atoms share the space.", "Our own script averages the atoms' charges, and gives any maximum of the density on a bond between two like atoms of a non-metal or metalloid to those atoms.", "Electrons between the atoms, as in an electride, count as an atom's unless the density has a maximum there.", "The remaining notes are on the crystal's structure and ground state.", "r²SCAN can give a metal moments that are too large, or that the real one lacks, and can choose the wrong order."], "caution": "The crystal's structure or ground state is in some doubt; see the notes after the results.", "values": {"mean_charges_e": {"Y": 1.28, "Ga": -2.56}, "charges_of_unlike_sites_e": {"Y1": 1.36, "Y2": 1.2}, "mean_basin_volumes_Å3": {"Y": 20.5, "Ga": 39.2}}, "structure": {"cell": {"a": 7.805, "b": 4.494, "c": 9.147}, "sites": [["Y", "4c", 0.0315, 0.25, 0.1645], ["Y", "4c", 0.1402, 0.25, 0.5712], ["Ga", "4c", 0.2527, 0.25, 0.8766]], "relaxed_in": "r²SCAN", "starting_structure": "a calculated one from the Open Quantum Materials Database"}, "ground_state": {"method": "r²SCAN", "program": "our DFT code", "energy_above_hull_meV_per_atom": 31, "magnetic_order": "ferromagnetic"}, "notes_on_the_results": {"notes": ["The remaining notes are on the crystal's structure and ground state.", "The crystal's relaxation moved far from the starting structure."]}, "run_times": {"this_property": ["Our DFT code, r²SCAN single point with Bader charges (12 atoms, 280 k-points, spin-polarised): 44 s on 16 vCPUs (Intel Xeon)."]}}